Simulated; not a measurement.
{"formula": "Ti8Nb2Ir", "space_group": "C2/m", "property": "Mössbauer parameters", "of": {"nucleus": "193Ir"}, "method": {"name": "r²SCAN", "program": "dft", "known_error": "These runs use the DFT code's usual PAW data, as the ground state did."}, "notes": ["The hyperfine field rests on the calculated magnetic order, leaves out its orbital and dipolar parts, which can be as large, and isn't given as a value. It has hardly been tested at this nucleus, and may be several times off.", "Spin–orbit coupling is left out, which can move the gradients at and beside Ir. In our tests it moved some heavy elements' by next to nothing, and Bi's in Bi₂Se₃ by over half.", "The gradients are those of the magnetic state, whose order, uneven filling of the orbitals or slight distortion can give a site a gradient or an asymmetry that the structure's symmetry forbids.", "The remaining notes are on the crystal's structure and ground state.", "r²SCAN can give a metal moments that are too large, or that the real one lacks, and can choose the wrong order."], "values": {"sites": {"Ir": {"isomer_shift_mm_per_s": 2.05, "quadrupole_splitting_mm_per_s": 0.71, "Vzz_1e21_V_per_m2": 4.34, "asymmetry": 0.64, "Vzz_axis": "at 28° to its shortest bond (to Ti)", "contact_hyperfine_field_T": null}}}, "structure": {"cell": {"a": 15.331, "b": 4.504, "c": 5.372, "beta": 90.56}, "sites": [["Ti", "4i", 0.0817, 0, 0.5825], ["Ti", "4i", 0.1698, 0, 0.0989], ["Ti", "4i", 0.356, 0, 0.1922], ["Ti", "4i", 0.4563, 0, 0.727], ["Nb", "4i", 0.2684, 0, 0.6461], ["Ir", "2a", 0, 0, 0]], "relaxed_in": "r²SCAN", "starting_structure": "a calculated one from the Alexandria database"}, "ground_state": {"method": "r²SCAN", "program": "dft", "energy_above_hull_meV_per_atom": 22, "magnetic_order": "antiferromagnetic", "kind_of_order_is_decided_in_this_method": false}, "notes_on_the_results": {"notes": ["The parameters are for atoms at rest. Velocities are for the γ ray of 73 keV. The splitting has the sign of eQVzz, for the ground level's tabulated quadrupole moment Q of +751 mb (Stone, IAEA, INDC(NDS)-0833, 2021).", "At Ir the calculation gives a contact hyperfine field of size 36.3 T.", "By Löwdin's projections in the DFT code, Ir's d orbitals hold 7.98 electrons, and dxy + dx²−y² − (dxz + dyz)/2 − dz² is +0.03, with z along the axis of Vzz. These counts move charge from anions to cations, so they compare only between sites with like neighbours, and to about 0.03 electron. A positive imbalance makes Vzz more positive, but uneven p orbitals, which aren't counted, often outweigh it.", "The isomer shift is against Ir metal, from the density at the nucleus by a straight line that is fitted to the measured shifts of 7 sites. So few sites make the known error itself unsure, and five of them are complex ions, which we calculated in salts of our own choice."]}, "run_times": {"this_property": ["r²SCAN single point with electric field gradients (22 atoms, 576 k-points, spin-polarised): 7.1 min on 16 vCPUs (Intel Xeon).", "r²SCAN single point with electric field gradients on a coarser k-mesh as a check (22 atoms, 288 k-points, spin-polarised): 4.8 min on 16 vCPUs (Intel Xeon).", "r²SCAN single point (22 atoms, 288 k-points, spin-polarised): 3.6 min on 16 vCPUs (AMD EPYC).", "Together these used 4.1 vCPU-hours."]}}